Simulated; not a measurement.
{"formula": "VRhPd", "space_group": "Cmcm", "property": "magnetocrystalline anisotropy and orbital moments", "method": {"name": "r²SCAN with spin–orbit coupling, in the projected form, by second variation, summed by tetrahedra", "program": "dft", "known_error": "On 20 ferromagnetic metals in our tests, given their measured structures and orders, it had the measured easy direction for 16 and the anisotropy constant within a factor of two for 10, but another order can reverse its sign. r²SCAN has no unique form for spins that can tilt. On 60 random magnets with small cells, in the DFT code but with smearing, older PAW data and coarser k-meshes, the spin–orbit part in its multicollinear form, which we trust less, differed from the projected form's by a median of 21%, and had the other sign for 6. In the projected form, second variation came within 10% of self-consistent runs for 56 of the 58 of those that had both."}, "notes": ["The anisotropy is for 0 K, and includes the dipolar energy. We haven't tested the orbital moments against measurements.", "The remaining notes are on the crystal's structure and ground state.", "r²SCAN can give a metal moments that are too large, or that the real one lacks, and can choose the wrong order."], "structure": {"cell": {"a": 2.783, "b": 13.829, "c": 4.331}, "sites": [["V", "4c", 0, 0.1034, 0.25], ["Rh", "4c", 0, 0.443, 0.25], ["Pd", "4c", 0, 0.7715, 0.25]], "relaxed_in": "r²SCAN", "starting_structure": "a calculated one from the Alexandria database"}, "values": {"anisotropy_constant_MJ_per_m3": 0.2, "anisotropy_energy_meV_per_magnetic_atom": 0.053, "easy_axis": "a", "hard_axis": "b", "direction_is_clear_of_the_k_point_error": true, "orbital_moments_μB": {"spins along a": {"V": 0.005, "Rh": 0.016, "Pd": 0.003}, "spins along c": {"V": -0.002, "Rh": 0.013, "Pd": 0.001}}}, "ground_state": {"method": "r²SCAN", "program": "dft", "energy_above_hull_meV_per_atom": 34, "magnetic_order": "antiferromagnetic"}, "notes_on_the_results": {"notes": ["In the calculated order, spins are parallel out to 4.54 Å, and opposed in all of the V–V pairs at 4.80 Å and in none at 5.15 Å. The real crystal's pattern can be another.", "Spin–orbit coupling is added to the collinear state by second variation. In r²SCAN the spin moments within atomic spheres are V ±0.83, Rh ±0.13 μB.", "The easiest direction is a. Spins along c cost 0.053 meV per magnetic atom more, and along b, the hardest, 0.134. The barrier between the first two is K = 0.205 MJ/m³, to within about 0.038 from the k-points and how they are summed.", "In meV per magnetic atom, the energy along c less that along a is made of +0.044 from spin–orbit coupling in second variation with smearing, +0.004 from removing the smearing and +0.005 from the dipolar fields between the atoms (without a sample's shape). Half the change in each element's spin–orbit energy is V +0.022, Rh +0.060, Pd −0.045. That splits what two elements cause together equally between them, and would add up to the first part if second order were exact.", "Orbital moments are means over a site's atoms, projected on orthogonalised (Löwdin) atomic orbitals, in second variation, and positive where parallel to the atom's spin.", "The dipolar part is summed over the spin density of the run without spin–orbit coupling. It leaves out each atom's field on itself, taking an atom to be all the points that lie nearest to it. With touching spheres as the atoms, it would be +0.006 meV per magnetic atom, in place of +0.005.", "In its projected form, r²SCAN sees the spin density only along the direction that is being tested, so a tilt of the spins away from that direction has no exchange field.", "The finest k-mesh has 2,352 points. The directions' energies are summed on it by tetrahedra, which have no smearing but converge more slowly with the k-mesh. The density, the spin and orbital moments and the elements' shares have a Gaussian smearing of 0.1 eV. The PAW data and the cutoff, of 495 eV, are the defaults of the DFT code."]}, "run_times": {"this_property": ["r²SCAN single point (12 atoms, 294 k-points, spin-polarised): 56 s on 8 vCPUs (Intel Xeon).", "NumPy and SciPy, dipolar sum over the spin density: 8 s on 8 vCPUs (Intel Xeon).", "r²SCAN single point with force-theorem magnetic anisotropy, continued from the converged state (12 atoms, 294 k-points, 2,352-point k-mesh for the non-self-consistent bands, spin-polarised): 15 min on 8 vCPUs (Intel Xeon).", "Together these used 2.1 vCPU-hours."]}}